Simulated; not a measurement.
{"formula": "AgV4Se8", "space_group": "F-43m", "property": "relaxed structure and formation energy", "method": {"name": "r²SCAN", "program": "dft", "known_error": "On magnetic metals in our tests, it missed measured formation enthalpies by 0.08 eV per atom and volumes by 2% on average. Its competing phases and elements may have used any of our builds. Put on one zero, their energies agreed within 0.13 meV per atom in nine of ten, but about one magnetic run in fifty ended in another state."}, "notes": ["A learned potential took the relaxation's first steps, and DFT finished it. No distortion of lower symmetry was looked for, except any that an order of spins or orbitals brings, so the crystal may be unstable against one.", "The hull is built from a list of measured and predicted phases of these elements, in the same method. Most of those were relaxed by a learned potential and then loosely by DFT, which in a few left the potential's cell as it was.", "In our tests the cohesive energies of 22 transition metals missed by 0.4 eV per atom on average, and a compound carries its elements' errors in proportion.", "The states at the Fermi level are averaged over about 0.1 eV.", "A label such as Se1 counts that element's sites, in the structure's order.", "The formation energy is relative to fcc Ag, bcc V and trigonal Se.", "Without a U, r²SCAN can turn an insulating sulfide or selenide with moments into a metal, as r²SCAN did GaV₄S₈ in our tests, though most such metals had no gap in HSE06 either.", "r²SCAN can give a metal moments that are too large, or that the real one lacks, and can choose the wrong order."], "structure": {"cell": {"a": 10.349}, "sites": [["Ag", "4a", 0, 0, 0], ["V", "16e", 0.3898, 0.3898, 0.3898], ["Se", "16e", 0.1404, 0.1404, 0.1404], ["Se", "16e", 0.6269, 0.6269, 0.6269]], "relaxed_in": "r²SCAN", "before_relaxation": {"source": "a calculated one from the Alexandria database", "space_group": "F-43m", "cell": {"a": 10.374}, "sites": [["Ag", "4a", 0, 0, 0], ["V", "16e", 0.3904, 0.3904, 0.3904], ["Se", "16e", 0.1413, 0.1413, 0.1413], ["Se", "16e", 0.6278, 0.6278, 0.6278]]}}, "values": {"formation_energy_eV_per_atom": -0.784, "energy_above_hull_meV_per_atom": 19, "cohesive_energy_eV_per_atom": 4.0, "band_gap_eV": 0.0, "states_at_fermi_level_per_eV_per_atom": 0.55, "unenhanced_sommerfeld_coefficient_mJ_per_K2_per_mol_of_atoms": 1.31, "density_g_per_cm3": 5.65, "volume_Å3_per_atom": 21.31, "magnetic_order": "ferromagnetic", "kind_of_order_is_decided_in_this_method": true, "net_moment_μB_per_formula_unit": 6.23, "dimensions_of_bonding": 3, "is_polar": false, "nearest_neighbours_Å": {"V–Se": 2.47, "Ag–Se": 2.52}, "neighbours": {"Ag": "4 Se at 2.52 Å [AgSe₄ tetrahedron]", "V": "6 Se (3 at 2.47 and 3 at 2.62 Å) and 3 V at 3.22 Å [VSe₆ octahedron, angles 76 to 98°]", "Se1": "1 Ag at 2.52 Å and 3 V at 2.62 Å", "Se2": "3 V at 2.47 Å"}, "lowest_mixture_of_other_formulas": [{"formula": "V5Se8", "space_group": "C2/m", "share_of_atoms": 0.8, "formation_energy_eV_per_atom": -0.98, "structure_is_from": "the Materials Project"}, {"formula": "AgSe2", "space_group": "Pnnm", "share_of_atoms": 0.169, "formation_energy_eV_per_atom": -0.088, "structure_is_by_analogy": true}, {"formula": "Ag2Se", "space_group": "P2_12_12_1", "share_of_atoms": 0.031, "formation_energy_eV_per_atom": -0.132, "structure_is_from": "the Materials Project"}], "energy_above_that_mixture_meV_per_atom": 19}, "notes_on_the_results": {"notes": ["Through its 4 Se, Ag shares corners with 12 V. Through its 6 Se, V shares edges with 6 V, and corners with 3 Ag.", "Another structure of this formula, one from Alexandria in space group C2/m, lies 13 meV per atom below the crystal. That structure has a formation energy of −0.797 eV per atom and 21.5 Å³ per atom, and is listed with 13 atoms in its primitive cell. On its own mesh of k-points, that structure's gap is zero in r²SCAN (a full calculation may find another magnetic order, and a gap that differs by about 1 eV)."]}, "run_times": {"relaxation_and_ground_state": ["The learned potential PET-OMat, first guess at the structure, which DFT may not use (13 atoms): 8 s on 4 vCPUs (AMD EPYC).", "r²SCAN single point, 12 runs (13 atoms): from 20 s (6×6×6 k-mesh, light settings) to 97 s (4×4×4 k-mesh, spin-polarised, light settings) on 4 vCPUs (Intel Xeon), summing to 8.2 min.", "r²SCAN single point, 7 runs (spin-polarised): from 16 s to 57 s (both of those: 26 atoms, 108 k-points, light settings) on 16 vCPUs, summing to 4.2 min.", "r²SCAN relaxation, 2 runs (spin-polarised): 41 s (13 atoms, 5×5×5 k-mesh, 6 steps) and 2.0 min (26 atoms, 108 k-points, 8 steps) on 16 vCPUs (Intel Xeon).", "r²SCAN single point (13 atoms, 4×4×4 k-mesh, spin-polarised, light settings): 2.4 min on 4 vCPUs (Intel Xeon).", "r²SCAN single point with band energies, 2 runs (13 atoms, 8×8×8 k-mesh, spin-polarised): 14 s (bands at 47 k-points) and 19 s (bands at 2 k-points) on 16 vCPUs.", "Together these used 2.7 vCPU-hours."]}}